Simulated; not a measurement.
{"formula": "LiCaN", "space_group": "Pnma", "property": "band gap", "method": {"name": "HSE06, without phonons or spin–orbit coupling, but for the values that name the coupling", "program": "dft", "known_error": "In our tests on 150 semiconductors to which it gave 1 to 4 eV, HSE06 missed the measured gap by 0.3 eV on average, and was up to about 1 eV too narrow in ionic ones."}, "values": {"band_gap_eV": 2.4, "gap_type": "direct", "valence_top_at": "Γ", "conduction_bottom_at": "Γ", "least_direct_gap_eV": 2.4, "band_gap_with_spin_orbit_eV": 2.4}, "structure": {"cell": {"a": 8.453, "b": 3.643, "c": 5.507}, "sites": [["Li", "4c", 0.047, 0.25, 0.074], ["Ca", "4c", 0.156, 0.25, 0.5255], ["N", "4c", 0.4075, 0.25, 0.7393]], "relaxed_in": "r²SCAN", "starting_structure": "a calculated one from the Materials Project"}, "ground_state": {"method": "r²SCAN", "program": "dft", "energy_above_hull_meV_per_atom": 0, "band_gap_eV": 1.91, "magnetic_order": "none"}, "notes_on_the_results": {"notes": ["Spin–orbit coupling doesn't change the gap in r²SCAN on this structure, and so is taken not to change HSE06's."]}, "run_times": {"this_property": ["HSE06 single point with band energies (12 atoms, 72 k-points, bands at 5 k-points): 19 s on 16 vCPUs (AMD EPYC).", "r²SCAN+SOC single point with band energies (12 atoms, 48 k-points, with a search for the band edges over many further k-points): 5 s on 16 vCPUs (AMD EPYC).", "Together these used 6.4 vCPU-minutes.", "Of these, the runs added for a study of the band edges with spin–orbit coupling (methods run: r²SCAN+SOC) used 80 vCPU-seconds.", "A calculation may also rest on runs that weren't added for it."]}}